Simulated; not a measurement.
{"step": "H2O* + O* → 2 OH*", "face": "Mo(321)", "about": "Part of a network of reactions for the thermal atomic layer deposition of Mo on itself. The slab was cut from the crystal at rev-vdW-DF2's lattice (a = 3.149 Å), and is 8.2 Å thick, with its lowest 45% of atoms held. It has narrow (110) terraces, between close-packed steps. In rev-vdW-DF2's tests of this slab with Cl, CO and an adatom, a finer k-mesh than the energies' moved an energy of adsorption by up to 0.02 eV (0.9%), a wider cell (where the site was the same) by 0.010 eV (0.5%), and more held layers by 0.007 eV (0.4%), where the percentages are of those energies' mean size.", "method": "Plane-wave PAW DFT in our DFT code. rev-vdW-DF2 made the structures and vibrations, from starts that learned potentials proposed, and r²SCAN+rVV10, optB88-vdW and RPBE are single points on those structures. optB88-vdW is close kin to rev-vdW-DF2, so their agreement shows little, and RPBE has no dispersion, so it binds large fragments too weakly. A star marks what is adsorbed. Each fragment is alone in its cell on a clean face, where a film that grows is crowded and rough. Energies are electronic, with no zero-point energy unless they say so. The slab is Mo66, with its lowest 30 atoms held, in a cell of 1.11 nm² by 25 Å, with a dipole correction. Its k-mesh is 2×2 shifted for structures and 3×3 for energies, which are extrapolated from a Gaussian smearing of 0.2 eV. Each energy had a search for lower electronic states. rev-vdW-DF2's also tested for a magnet, and the other methods have spin only where it found one. Wavenumbers are with the slab held still, so by the reduced mass the stretch of a bond to one of its atoms is too low, by up to about half where that atom is much the lighter. Reactants and products are each at their lowest found, and apart, from runs that aren't among those timed here. Atoms count as bonded within 1.22 times the sum of their covalent radii plus 0.1 Å, and hollows of different stacking aren't told apart.", "search": "The learned potential PET-MAD began 18 scans and 40 guesses with the bonds half made, and refined the lowest, which it also tried at 24 other places. Another learned potential climbed from 32 copies of the lowest tops. DFT tried 3 of the lowest paths, and a lower one may exist. Moves between sites and conformers are taken to be faster than the step. One calculator jumped between all these structures, which is the likely cause of any warning on its trajectory's energy.", "known_errors": ["Against 15 barriers of small molecules on Ru, Rh, Ir and NiAl, derived from measurements (three are those of functionals that match molecular beams, one of them RPBE), the mean absolute error was 0.41 eV (46% of the mean size) in rev-vdW-DF2, 0.50 (55%) in r²SCAN+rVV10, 0.35 (39%) in optB88-vdW and 0.16 (18%) in RPBE. On average rev-vdW-DF2 put the 7 from the gas 0.56 eV (77%) too low, the 5 splittings on the surface 0.29 eV (31%) too low and the 3 recombinations 0.28 eV (22%) too high. In rev-vdW-DF2, 29 differences between them of over 0.2 eV (0.87 on average) were 58% off, and 86% had the right sign. So rev-vdW-DF2 missed our pass mark (0.2 eV and 25%, with differences under 50% off and 85% right in sign). RPBE met it. Trends between faces are barely tested. No measured case had a halogen, a precursor or a large ligand, or was on Mo or a silicide.", "A random 162 steps were searched again on PET-MAD alone, about three times as hard and from another seed. In rev-vdW-DF2 its top was over 0.1 eV lower (about 14% of a typical barrier) in 24, and that much higher in 11. Only 10 of the lower ones were converged saddles that lead to the products, and those were at most 0.5 eV lower.", "As a test of the program alone, VASP made r²SCAN+rVV10 single points on the same structures for 1099 steps of smaller fragments without spin. Its barriers differed from our DFT code's by a mean 0.004 eV (0.6% of their mean size), and by at most 0.03."], "outcome": "On the lowest proposed path DFT found no saddle, and its start relaxed straight to the products. The top is no stationary point: DFT relaxed it with its reacting coordinates held where PET-MAD's path was highest, and with springs on any other bond within the adsorbate that was about to part.", "top_above_the_reactants_eV": {"rev-vdW-DF2": -0.05, "r²SCAN+rVV10": -0.05, "optB88-vdW": -0.05, "RPBE": 0.22, "range": "0.27 eV, of values near zero (0.00 eV without RPBE)"}, "reaction_energy_eV": {"rev-vdW-DF2": -0.94, "r²SCAN+rVV10": -1.05, "optB88-vdW": -0.99, "RPBE": -1.0, "range": "0.11 eV, 11% of their mean size (0.11 eV without RPBE)", "signs": "agree"}, "rates": {"about": "By transition-state theory, at kT/h over the highest in free energy of the top and the two sides, with no tunnelling, diffusion or count of equivalent paths. Where two fragments meet, a constant is per site, and is to be multiplied by both coverages. The adsorbate's atoms vibrate harmonically on a rigid slab, with imaginary modes and those under 50 cm⁻¹ raised to that, which understates the entropy of what is loosely bound.", "°C": [200, 300, 400], "forward": {"rev-vdW-DF2_zero_point_change_to_the_top_eV": -0.05, "rev-vdW-DF2_prefactor_over_the_top_at_300_°C_per_s": "4.2e+11", "log10_rate_constant_per_s": {"rev-vdW-DF2": [12.7, 12.5, 12.3], "r²SCAN+rVV10": [12.7, 12.5, 12.3], "optB88-vdW": [12.7, 12.5, 12.3], "RPBE": [9.8, 10.1, 10.3], "range": [2.9, 2.4, 2.0], "range_without_RPBE": [0.0, 0.0, 0.0]}}, "backward": {"rev-vdW-DF2_zero_point_change_to_the_top_eV": -0.05, "rev-vdW-DF2_prefactor_over_the_top_at_300_°C_per_s": "1.3e+12", "log10_rate_constant_per_s": {"rev-vdW-DF2": [3.2, 4.7, 5.8], "r²SCAN+rVV10": [2.0, 3.7, 4.9], "optB88-vdW": [2.7, 4.3, 5.4], "RPBE": [-0.4, 1.7, 3.2], "range": [3.6, 3.0, 2.6], "range_without_RPBE": [1.2, 1.0, 0.9]}}}, "in_rev-vdW-DF2": {"apart": {"H2O*": "O to 1 Mo", "O*": "O to 3 Mo", "OH*": "O to 2 Mo"}, "along_the_path": {"top": {"eV_against_the_top_on_the_structures_mesh": 0.0, "parting_O1–H3_Å": 1.1, "forming_H3–O4_Å": 1.35, "bonded": "O to 2 Mo; O to 3 Mo"}, "after": {"eV_against_the_top_on_the_structures_mesh": -0.37, "parting_O1–H3_Å": 2.3, "forming_H3–O4_Å": 0.98, "bonded": "O to 2 Mo; O to 3 Mo"}}, "at_the_top": {"bonds_to_the_slab_Å": {"O1–Mo(s)": [2.3, 2.32], "O4–Mo(s)": [2.07, 2.1, 2.18]}, "own_bonds_Å": {"O1–H2": 0.97, "O1–H3": 1.1}, "bader_charge_e": -1.17, "bader_charges_e": {"O1": -1.22, "H2": 0.58, "H3": 0.64, "O4": -1.17}, "work_function_eV": {"clean": 4.45, "with_it": 3.94}, "d_band_centre_of_the_bonded_atoms_when_clean_eV": -0.19, "largest_move_of_a_slab_atom_Å": 0.1, "wavenumbers_cm-1": "163 189 277 339 345 463 521 724 1098 1218 1699 3632", "structure_Å": "O1 0.00 0.00 1.50; H2 -0.06 -0.06 2.47; H3 0.67 0.79 1.14; O4 1.34 1.62 0.31; Mo(s) -1.81 0.14 0.06; Mo(s) 0.31 -1.73 0.02; Mo(s) 0.29 0.94 -1.48; Mo(s) 3.19 1.45 -0.67; Mo(s) 1.24 3.44 -0.68"}}, "notes": ["Another path has a saddle in rev-vdW-DF2, at +0.26 eV from this top.", "In rev-vdW-DF2, r²SCAN+rVV10, optB88-vdW the top lies below the reactants or the products, so the barrier is only the rise to the higher of those."], "run_times": ["a search for a fragment's poses with the learned potential PET-MAD (69 atoms): 110 s on 16 vCPUs (AMD EPYC).", "a search for a step's saddles with the learned potential PET-MAD (70 atoms): 384 s on 16 vCPUs (AMD EPYC).", "rev-vdW-DF2 search for a saddle and its ends in our DFT code, with the learned potential PET-MAD choosing the steps (70 atoms): 980 s on 16 vCPUs (AMD EPYC).", "rev-vdW-DF2 relaxation of a slab in our DFT code (66 atoms): 29 s on 16 vCPUs (AMD EPYC).", "rev-vdW-DF2 single point on a slab in our DFT code, with a search for lower electronic states, 3 runs (66 to 70 atoms): 16 to 421 s each on 16 vCPUs (AMD EPYC).", "r²SCAN+rVV10 single point on a slab in our DFT code, with a search for lower electronic states, 2 runs (66 to 70 atoms): 117 to 166 s each on 16 vCPUs (AMD EPYC).", "optB88-vdW single point on a slab in our DFT code, with a search for lower electronic states, 2 runs (66 to 70 atoms): 36 to 71 s each on 16 vCPUs (AMD EPYC).", "RPBE single point on a slab in our DFT code, with a search for lower electronic states, 2 runs (66 to 70 atoms): 34 to 53 s each on 16 vCPUs (AMD EPYC).", "searches for saddles and their ends with a learned potential, and not DFT (70 atoms): 7 s on one shared H100.", "rev-vdW-DF2 force constants of an adsorbate by finite differences in our DFT code (70 atoms): 558 s on 16 vCPUs (AMD EPYC)."]}